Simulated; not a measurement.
{"formula": "Cs2CaNb2O7", "space_group": "I4/mmm", "property": "refractive index and optical absorption", "method": {"name": "r²SCAN by independent particles, moved to HSE06's gap, without excitons, local fields, phonons or spin–orbit coupling", "program": "dft", "known_error": "In our tests on 54 crystals with direct gaps over 1.2 eV, it missed the refractive index measured below the gap by 3% on average, while Abbe numbers were about a quarter too high, and absorption near the edge was often only half the measured."}, "notes": ["The onsets share the error of HSE06's gap. In our tests on 25 oxides of early transition metals to which it gave 2 to 4 eV, HSE06 missed the measured gap, mostly an edge of absorption, by 0.4 eV on average, and was usually too wide.", "The remaining notes are on the crystal's structure and ground state.", "The gap in r²SCAN is typically 20 to 30% too narrow, by our tests."], "values": {"refractive_index_at_long_wavelengths": 2.05, "electronic_permittivity": 4.2, "refractive_index_at_589_nm": 2.11, "refractive_index_at_589_nm_by_polarisation": {"across c": 2.09, "along c": 2.15}, "birefringence_at_long_wavelengths": 0.056, "birefringence_at_589_nm": 0.054, "abbe_number": 24, "onset_of_direct_absorption_at_1_per_μm_eV": 4.09, "onset_above_band_gap_eV": 1.2, "onset_of_direct_absorption_at_10_per_μm_eV": 4.73, "direct_absorption_at_589_nm_per_μm": 0, "efficiency_of_an_ideal_solar_cell_0.5_μm_thick_by_direct_absorption_percent": 0.0}, "structure": {"cell": {"a": 4.009, "c": 23.957}, "sites": [["Cs", "4e", 0, 0, 0.19], ["Ca", "2a", 0, 0, 0], ["Nb", "4e", 0, 0, 0.415], ["O", "2b", 0, 0, 0.5], ["O", "4e", 0, 0, 0.3376], ["O", "8g", 0, 0.5, 0.0764]], "relaxed_in": "r²SCAN", "starting_structure": "a guess, made by putting other elements into a structure that a learned potential had relaxed, and scaling its cell"}, "ground_state": {"method": "r²SCAN", "program": "dft", "energy_above_hull_meV_per_atom": 38, "magnetic_order": "none"}, "notes_on_the_results": {"notes": ["Every transition is moved up by 0.98 eV, which makes the least direct gap 3.57 eV, as in HSE06. The band gap in HSE06 is 2.89 eV, and without phonons nothing is absorbed between the two.", "The transition across r²SCAN's least direct gap, at Γ, is weak: its Kane energy 2|p|²/m is 0.05 eV, as a mean over polarisations (0.07 across c and 0.00 along c). That is summed over the 3 transitions within about 0.03 eV of the lowest. The first transition at that point whose mean Kane energy is 1 eV or more lies 0.54 eV higher.", "Direct absorption that is under 1 per μm, but can still matter in a thick piece, begins at the least direct gap of 3.57 eV.", "Some polarisation reaches 1 per μm at 4.08 eV, and at 5.07 eV all of them do, a spread of 0.98 eV. By axis, it is first reached at 4.08 eV across c and 5.07 eV along c.", "Up to 11 eV, the mean ε₂, smoothed by 0.1 eV, has peaks of 6.4 at 6.6 eV and 3.8 at 8.7 eV.", "Sunlight (AM1.5G) offers 2.5 mA/cm² above the band gap of 2.89 eV, of which a film 500 nm thick on a mirror, with no reflection at its front, absorbs 0.0 by direct transitions. With only the radiative loss of a perfect absorber with that gap, a film's efficiency would be 0.0%. With so indirect a gap a real film also absorbs with a phonon's help, as silicon does, and could be far more efficient."]}, "run_times": {"this_property": ["HSE06 single point with band energies (12 atoms, 49 k-points, bands at 4 k-points): 12 s on 16 vCPUs (Intel Xeon).", "r²SCAN single point with independent-particle optics (12 atoms, 100 k-points, 50-point k-mesh for the optics, 103 bands, k·p interpolation between the k-points): 56 s on 4 vCPUs (Intel Xeon).", "r²SCAN single point with independent-particle optics (12 atoms, 100 k-points, 1 k-point for the optics, 36 empty bands): 18 s on 4 vCPUs (Intel Xeon).", "Together these used 8.1 vCPU-minutes."]}}